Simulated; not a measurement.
{"material": "amorphous Si₅₅Ca₃₆Mg₉ oxide", "family": "silicate glasses and oxynitrides", "design": {"base": "Si", "second": "Mg", "second_percent": 9, "third": "Ca", "third_percent": 36, "fourth": null, "fourth_percent": 0, "nitrogen": 0}, "nominal_atomic_percent": {"Ca": 14.12, "Mg": 3.53, "O": 60.78, "Si": 21.57}, "method": "One cell of this glass, which learned potentials quenched from the melt and DFT then relaxed. One cell's values scatter about the glass's. Springs kept the hot anions from pairing. So fast a quench leaves more disorder than a real glass has, and the composition may really crystallise or unmix. VASP then calculated the cells in r²SCAN+rVV10 at one k-point, without spin. A learned potential proposes how the ions follow a strain or a field, and directions in which it slides are pinned. That can leave one cell's modulus a fifth too high. The moduli are Voigt's averages, an upper bound. Neighbours are counted within 1.32 times the cation's usual distance to its three nearest anions, and their means are over the cations. The mean bond length averages each kind of bond's median. The formation energy is from the elements' crystals and molecules, with no correction. The electrons' responses are plain r²SCAN's. The spectrum is of independent electrons on a finer mesh, with the empty bands raised by HSE06's shift. Tauc's line is fitted where α is 30,000 to 200,000 per cm, and no gap is given where it ends well below the cells' lowest transitions. The index is at 633 nm, from ε∞ in a finite field, with that spectrum's dispersion.", "check_against_measurements": {"summary": "Against measurements on dense films and bulk glasses of oxides and oxynitrides, this method's mean error, and its root-mean-square error in a change, were: density 1% low and 5% (45 cases); Young's modulus 18% low and 21% (29 cases); index 1% high and 3% (34 cases); dielectric constant κ 3% low and 37% (76 cases); Tauc gap 13% low and 23% (31 cases, and 1 with no value). Over amorphous materials of all sorts, they were 1% high and 2% for 50 bond lengths, and 1% high and 13% for 53 coordination numbers. No formation energy or thermal conductivity was compared.", "properties": {"density": {"bar": "met", "least_change_taken_as_resolved": "12%"}, "Young's modulus": {"bar": "missed, with an error in a change of 21% (23% among films), against a bar of 11% and 64% for predicting no change", "least_change_taken_as_resolved": "26%"}, "refractive index": {"bar": "missed, with an error in a change of 4.1% among films, against a bar of 3.5% and 19% for predicting no change", "least_change_taken_as_resolved": "7%"}, "dielectric constant κ": {"bar": "missed, with an error in a change of 37% (45% among films), against a bar of 15% and 90% for predicting no change", "least_change_taken_as_resolved": "57%"}, "Tauc gap": {"bar": "missed, with an error in a change of 23%, against a bar of 9% and 39% for predicting no change", "least_change_taken_as_resolved": "26%"}, "mean bond length": {"bar": "missed, with an error in a change of 2.7% among films, against a bar of 2% and 22% for predicting no change", "least_change_taken_as_resolved": "4%"}, "mean coordination number": {"bar": "missed, with an error in a change of 13% (15% among films), against a bar of 10% and 69% for predicting no change", "least_change_taken_as_resolved": "17%"}}}, "atoms_in_the_cell": {"Ca": 14, "Mg": 3, "O": 59, "Si": 21}, "density_g_per_cm3": 2.733, "youngs_modulus_gpa": 69.043, "mean_coordination": 4.842, "mean_bond_length_angstrom": 2.024, "formation_energy_ev_per_atom": -3.15, "static_dielectric_constant": 7.962, "refractive_index": 1.609, "tauc_gap_ev": 6.262, "bulk_modulus_gpa": 42.432, "shear_modulus_gpa": 28.093, "electronic_dielectric_constant": 2.55, "hse06_gap_between_levels_at_gamma_ev": 5.662, "failures": [], "structure_from_the_learned_potential": {"cubic_cell_side_angstrom": 11.099, "positions_angstrom": {"Ca": [[0.295, 4.334, 3.856], [7.315, 2.295, 4.655], [9.357, 2.286, 1.448], [5.362, 10.202, 8.428], [3.943, 4.872, 2.809], [4.111, 0.809, 0.054], [7.892, 10.403, 2.571], [6.577, 4.332, 11.037], [2.101, 3.982, 9.965], [1.214, 6.748, 1.325], [1.764, 8.833, 9.802], [5.771, 9.853, 5.271], [5.492, 8.49, 0.439], [0.823, 1.037, 7.139]], "Mg": [[2.002, 1.959, 2.273], [10.594, 9.736, 6.119], [9.689, 8.577, 10.669]], "O": [[3.691, 10.662, 3.818], [2.452, 3.34, 3.625], [0.139, 0.15, 4.994], [0.778, 2.089, 9.169], [8.871, 3.924, 0.002], [10.201, 4.422, 5.685], [2.903, 7.744, 8.015], [1.695, 10.916, 2.04], [6.366, 3.912, 6.449], [5.275, 7.997, 9.158], [2.119, 11.007, 10.094], [4.902, 6.1, 7.207], [7.051, 10.559, 6.934], [8.199, 9.55, 0.183], [10.722, 5.656, 8.041], [10.29, 10.625, 2.536], [5.927, 10.555, 10.598], [10.767, 8.136, 9.11], [4.344, 7.253, 4.01], [7.736, 0.912, 0.826], [7.929, 1.896, 7.034], [4.367, 1.927, 4.842], [6.554, 3.178, 8.957], [4.027, 9.962, 1.306], [10.627, 5.158, 1.675], [8.582, 4.358, 7.845], [2.319, 8.576, 2.943], [3.83, 5.78, 9.544], [8.008, 3.8, 3.076], [6.269, 5.778, 3.325], [9.615, 6.464, 10.556], [6.793, 7.675, 5.096], [1.939, 2.181, 0.357], [4.663, 1.171, 8.771], [2.82, 5.085, 0.858], [9.251, 8.769, 5.06], [4.198, 3.641, 7.915], [1.045, 6.07, 10.168], [8.735, 6.37, 3.904], [4.071, 1.651, 2.23], [4.048, 9.594, 6.611], [6.328, 8.533, 2.721], [5.244, 6.03, 0.71], [0.074, 2.019, 2.989], [8.887, 1.058, 3.85], [8.001, 0.327, 9.256], [3.984, 4.382, 5.393], [2.244, 7.887, 5.497], [3.158, 7.627, 0.205], [6.147, 0.485, 3.722], [0.226, 8.995, 0.681], [8.059, 5.879, 1.42], [1.338, 9.717, 7.125], [10.983, 0.55, 0.236], [2.013, 6.103, 3.493], [4.595, 3.143, 10.533], [2.032, 2.575, 6.145], [8.793, 6.571, 6.515], [9.743, 11.037, 7.313]], "Si": [[1.175, 1.178, 10.418], [5.948, 7.347, 3.706], [0.257, 10.469, 1.326], [4.288, 6.957, 8.482], [7.421, 3.322, 7.602], [10.86, 6.55, 9.368], [3.09, 2.973, 5.08], [8.468, 7.402, 5.172], [2.637, 8.846, 6.766], [2.7, 7.432, 4.045], [3.763, 6.142, 0.068], [4.855, 4.554, 6.749], [4.602, 0.934, 3.549], [10.466, 0.737, 3.747], [8.237, 0.311, 7.629], [7.489, 10.936, 10.742], [7.846, 5.381, 2.97], [9.632, 5.218, 6.915], [3.001, 9.983, 2.482], [4.942, 2.688, 9.038], [9.41, 5.291, 0.631]]}}, "structure_relaxed_by_dft": {"cubic_cell_side_angstrom": 10.962, "positions_angstrom": {"Ca": [[0.16, 4.175, 3.969], [7.631, 2.454, 4.677], [9.366, 2.337, 1.302], [5.269, 10.079, 8.352], [3.877, 4.774, 2.72], [4.01, 0.817, 0.127], [7.817, 10.277, 2.612], [6.355, 4.348, 10.777], [2.036, 3.985, 9.841], [1.127, 6.68, 1.263], [1.689, 8.715, 9.529], [6.03, 9.79, 5.3], [5.592, 8.432, 0.432], [0.946, 1.083, 7.009]], "Mg": [[1.934, 1.914, 2.267], [10.578, 9.561, 6.159], [9.49, 8.469, 10.36]], "O": [[3.663, 10.44, 3.787], [2.305, 3.37, 3.494], [0.326, 0.025, 4.939], [0.754, 2.1, 9.023], [8.584, 3.884, 10.837], [9.533, 4.075, 5.632], [3.037, 7.656, 7.887], [1.705, 10.733, 1.938], [6.266, 3.725, 6.347], [5.44, 7.866, 9.026], [2.045, 10.853, 10.014], [4.963, 5.975, 7.075], [7.118, 10.394, 7.114], [8.042, 9.398, 0.208], [10.595, 5.417, 7.823], [10.198, 10.368, 2.517], [5.902, 10.601, 10.428], [10.525, 8.031, 8.726], [4.252, 7.009, 3.912], [7.713, 0.905, 0.977], [7.982, 1.88, 7.051], [3.795, 1.751, 5.007], [6.33, 2.958, 8.855], [4.098, 9.843, 1.287], [10.505, 4.973, 1.436], [8.252, 4.416, 7.95], [2.306, 8.398, 2.806], [3.947, 5.698, 9.432], [8.179, 3.803, 2.948], [6.285, 5.656, 3.297], [9.473, 6.365, 10.247], [6.701, 7.515, 5.088], [1.838, 2.195, 0.373], [4.311, 1.092, 8.612], [2.744, 5.115, 0.807], [9.113, 8.729, 5.089], [4.029, 3.571, 7.739], [1.069, 6.132, 9.875], [8.74, 6.357, 3.843], [4.006, 1.673, 2.345], [4.181, 9.45, 6.432], [6.263, 8.444, 2.766], [5.168, 6.034, 0.791], [0.027, 1.916, 2.992], [8.824, 0.813, 4.029], [8.189, 0.451, 9.319], [3.909, 4.323, 5.24], [2.211, 7.845, 5.407], [3.128, 7.644, 0.076], [6.023, 0.708, 3.991], [0.169, 8.845, 0.525], [8.009, 5.926, 1.34], [1.497, 9.638, 7.138], [10.778, 0.55, 0.225], [1.825, 5.997, 3.484], [4.375, 3.092, 10.371], [1.546, 3.007, 5.948], [8.69, 6.491, 6.471], [9.817, 10.93, 7.308]], "Si": [[1.115, 1.179, 10.279], [5.858, 7.206, 3.689], [0.25, 10.286, 1.248], [4.408, 6.859, 8.354], [7.274, 3.22, 7.583], [10.705, 6.46, 9.061], [2.804, 3.054, 5.003], [8.377, 7.33, 5.137], [2.753, 8.762, 6.648], [2.615, 7.289, 3.968], [3.726, 6.163, 0.056], [4.784, 4.446, 6.597], [4.444, 0.95, 3.716], [10.393, 0.581, 3.752], [8.322, 0.336, 7.687], [7.467, 10.877, 10.686], [7.866, 5.367, 2.879], [9.324, 5.046, 6.87], [3.02, 9.815, 2.42], [4.697, 2.585, 8.883], [9.243, 5.216, 0.469]]}}, "run_times": ["melt and quench on the learned potential PET-MAD-S 1.6, 6 runs (97 to 102 atoms): 3,688 to 5,513 s each on 4 vCPUs (Intel Xeon).", "r²SCAN+rVV10 relaxation in VASP, 6 runs (97 to 102 atoms): 256 to 599 s each on 16 vCPUs (AMD EPYC, Intel Xeon).", "r²SCAN response to a field in VASP, 4 runs (97 to 102 atoms): 799 to 5,297 s each on 16 vCPUs (AMD EPYC, Intel Xeon).", "r²SCAN+rVV10 force constants in VASP, 4 runs (97 to 102 atoms): 527 to 873 s each on 16 vCPUs (AMD EPYC, Intel Xeon).", "r²SCAN+rVV10 elastic constants in VASP, 6 runs (97 to 102 atoms): 700 to 1,202 s each on 16 vCPUs (AMD EPYC, Intel Xeon).", "HSE06 levels in VASP, 4 runs (97 to 102 atoms): 145 to 299 s each on 16 vCPUs (AMD EPYC, Intel Xeon).", "r²SCAN optical spectrum in VASP, 4 runs (97 to 102 atoms): 376 to 685 s each on 16 vCPUs (AMD EPYC, Intel Xeon)."]}